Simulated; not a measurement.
{"material": "amorphous Zr₀.₆Nb₀.₄O₂.₂ on 4H-SiC", "family": "amorphous insulators on GaN and silicon carbide", "design": {"channel": "4H-SiC", "host": "Zr", "guest": "Nb", "share": 0.4, "nitrogen": 0}, "what": "one cell of amorphous Zr₀.₆Nb₀.₄O₂.₂", "formula": "Nb12Zr18O66", "method": "Quenched from the melt with the learned potential PET-MAD, which also gave the vibrations, and relaxed with its cell in r²SCAN (our DFT code). The gap with vibrations is from one snapshot, so its difference from the gap at rest is noisy. A gap is at Γ. It passes over one filled level for every 20 anions, and up to as many empty ones that are spread over fewer than ten atoms. The optical permittivity is from r²SCAN in VASP.", "check_against_measurements": {"summary": "Barriers for holes were compared with 18 photoemission values from three groups, mostly of simple oxides on GaN. A change of insulator within one group's values was 0.63 eV off, against 1.03 eV for predicting no change, but among the metal oxides alone it was hardly better than predicting no change. Barriers for electrons failed the same check (1.6 eV off, no better than no change), and oxynitrides, the interface's own dipole and the other properties are unchecked.", "properties": {"barrier for holes": {"bar": "missed, with an error in a change of 0.63 eV, where 0.5 was allowed and predicting no change gives 1.03", "least_change_taken_as_resolved": "0.65 eV"}}, "failed": {"barrier for electrons": "an error in a change of 1.63 eV, against a bar of 0.50 and 1.60 for predicting no change"}}, "known_limit": "Against 12 measured cases on GaN and SiC, ten of this method's conduction edges were within about 0.8 eV, as often high as low. MgO's was about 3 eV too low, and that of an oxide of Al and Ti 1.5 eV too high. So a change in the barrier for electrons between insulators was no better than predicting none.", "caveats": ["By our own rule, a cell is partly crystallised if its cations' strongest Bragg peak is over half a perfect crystal's. Glassy ones have 0.15 to 0.4 of it, and some lie between.", "The hybrid's gaps of these glasses can miss those of real films by about 2 eV either way. Silica's is 9.9 eV against a measured 8.9 (Afanas'ev and Stesmans, 2000), and MgO's barriers on GaN are 2.3 eV for holes and 0.1 for electrons, against a measured 1.2 and 2.8 (Supardan and colleagues, 2019)."], "quench_ps": 13.8, "partly_crystallised": false, "density_g_cm3": 4.385, "optical_permittivity_zz": 3.896, "gap_ev": {"r2scan": 3.655, "hse06": 4.704, "dielectric_dependent_pbe0": 5.535, "dielectric_dependent_pbe0_with_vibrations": 5.318}, "cations": {"Nb": {"anions_around": 5.417, "median_bond_angstrom": 1.955}, "Zr": {"anions_around": 6.278, "median_bond_angstrom": 2.14}}, "largest_force_left_ev_angstrom": 0.032, "structure_from_learned_potential": {"lattice_angstrom": [[11.33, 0.0, 0.0], [0.0, 11.33, 0.0], [0.0, 0.0, 11.33]], "sites_fractional": [["Nb", 0.9379, 0.0127, 0.3565], ["O", 0.8087, 0.6028, 0.3663], ["O", 0.913, 0.822, 0.7203], ["O", 0.8618, 0.5859, 0.7421], ["Nb", 0.757, 0.6773, 0.206], ["Zr", 0.757, 0.9427, 0.1094], ["Zr", 0.0412, 0.7933, 0.1474], ["Zr", 0.0267, 0.499, 0.0703], ["O", 0.9364, 0.6418, 0.1934], ["O", 0.0591, 0.4537, 0.6966], ["O", 0.7229, 0.6999, 0.5764], ["Zr", 0.2303, 0.0395, 0.1267], ["O", 0.6392, 0.5663, 0.2221], ["O", 0.6041, 0.0151, 0.1397], ["O", 0.8563, 0.1045, 0.0556], ["Zr", 0.5501, 0.9938, 0.7017], ["Zr", 0.3905, 0.9809, 0.4219], ["O", 0.4976, 0.4129, 0.3942], ["Nb", 0.3689, 0.4062, 0.2988], ["O", 0.7032, 0.9423, 0.6209], ["O", 0.1307, 0.0942, 0.9504], ["O", 0.1646, 0.5415, 0.4735], ["O", 0.6144, 0.2183, 0.0128], ["O", 0.9527, 0.1895, 0.3376], ["O", 0.0928, 0.9201, 0.6026], ["Nb", 0.1961, 0.745, 0.9207], ["O", 0.7853, 0.7621, 0.0521], ["O", 0.2716, 0.3387, 0.6169], ["Zr", 0.6588, 0.3181, 0.6754], ["Nb", 0.1307, 0.4032, 0.5642], ["Nb", 0.8165, 0.8298, 0.5841], ["O", 0.3364, 0.5749, 0.3023], ["O", 0.3391, 0.818, 0.3759], ["O", 0.0737, 0.6798, 0.8164], ["Nb", 0.6763, 0.5984, 0.7163], ["Nb", 0.2555, 0.6814, 0.4021], ["O", 0.091, 0.4831, 0.242], ["Zr", 0.2676, 0.0222, 0.8577], ["O", 0.2519, 0.8901, 0.9901], ["O", 0.8618, 0.2562, 0.8876], ["Zr", 0.9898, 0.5842, 0.3765], ["O", 0.6931, 0.4457, 0.7996], ["O", 0.9836, 0.6848, 0.5302], ["O", 0.5156, 0.6386, 0.695], ["O", 0.4912, 0.1092, 0.5449], ["O", 0.7183, 0.9823, 0.9312], ["Zr", 0.9998, 0.2115, 0.0106], ["O", 0.3238, 0.6692, 0.8626], ["O", 0.2256, 0.8574, 0.7734], ["O", 0.4045, 0.326, 0.1649], ["O", 0.9606, 0.3391, 0.1354], ["O", 0.2562, 0.7155, 0.5779], ["Zr", 0.8785, 0.2594, 0.4967], ["O", 0.9247, 0.9261, 0.2082], ["Zr", 0.3907, 0.7639, 0.7113], ["Nb", 0.1099, 0.0736, 0.5589], ["O", 0.1252, 0.1832, 0.1595], ["O", 0.7714, 0.3484, 0.3737], ["O", 0.7048, 0.7173, 0.827], ["O", 0.7064, 0.8183, 0.2542], ["O", 0.4767, 0.8833, 0.8114], ["O", 0.4341, 0.8964, 0.5913], ["O", 0.2768, 0.1076, 0.4991], ["O", 0.1005, 0.0198, 0.391], ["O", 0.1432, 0.6495, 0.056], ["Zr", 0.8778, 0.7175, 0.8811], ["O", 0.004, 0.8208, 0.9788], ["Nb", 0.3642, 0.1953, 0.6329], ["Nb", 0.7301, 0.1473, 0.9258], ["Zr", 0.6715, 0.4789, 0.3917], ["O", 0.8513, 0.3311, 0.6603], ["Zr", 0.071, 0.3069, 0.2794], ["O", 0.3613, 0.0597, 0.2487], ["O", 0.6571, 0.1531, 0.7706], ["O", 0.559, 0.9666, 0.3872], ["Zr", 0.9109, 0.4277, 0.8065], ["O", 0.0653, 0.245, 0.5523], ["O", 0.2371, 0.3285, 0.3637], ["Zr", 0.491, 0.1475, 0.131], ["O", 0.8966, 0.5537, 0.9625], ["O", 0.4108, 0.1052, 0.7685], ["O", 0.9891, 0.4086, 0.438], ["O", 0.0501, 0.3792, 0.9335], ["O", 0.5558, 0.2011, 0.299], ["O", 0.4839, 0.3053, 0.6641], ["Nb", 0.6338, 0.1121, 0.4046], ["O", 0.6656, 0.4732, 0.5716], ["O", 0.7042, 0.2022, 0.5347], ["Zr", 0.0865, 0.7518, 0.6535], ["O", 0.7708, 0.066, 0.3284], ["O", 0.931, 0.0787, 0.5322], ["O", 0.201, 0.1144, 0.7051], ["O", 0.3645, 0.0913, 0.011], ["O", 0.115, 0.7157, 0.3259], ["O", 0.1642, 0.8986, 0.1967], ["O", 0.8798, 0.8747, 0.4365]]}, "structure_after_r2scan": {"lattice_angstrom": [[11.393, 0.125, -0.116], [0.125, 11.238, -0.201], [-0.116, -0.201, 11.284]], "sites_fractional": [["Nb", 0.9353, 0.0129, 0.3623], ["O", 0.811, 0.6058, 0.3612], ["O", 0.9103, 0.8201, 0.7239], ["O", 0.8591, 0.5821, 0.741], ["Nb", 0.7577, 0.6751, 0.2003], ["Zr", 0.7564, 0.9454, 0.1145], ["Zr", 0.0392, 0.7909, 0.1472], ["Zr", 0.0331, 0.4962, 0.0705], ["O", 0.9386, 0.6383, 0.1915], ["O", 0.0568, 0.4531, 0.6978], ["O", 0.719, 0.691, 0.57], ["Zr", 0.2328, 0.0311, 0.1238], ["O", 0.6411, 0.5674, 0.2177], ["O", 0.5999, 0.0143, 0.1433], ["O", 0.8607, 0.1017, 0.0529], ["Zr", 0.5482, 0.9949, 0.7028], ["Zr", 0.3951, 0.9805, 0.419], ["O", 0.5013, 0.4261, 0.3906], ["Nb", 0.3679, 0.4046, 0.3015], ["O", 0.7014, 0.9341, 0.6308], ["O", 0.1362, 0.0885, 0.9472], ["O", 0.1608, 0.5483, 0.4782], ["O", 0.6154, 0.2188, 0.0198], ["O", 0.9548, 0.1872, 0.3351], ["O", 0.0784, 0.9323, 0.6169], ["Nb", 0.1994, 0.7403, 0.9217], ["O", 0.7894, 0.7638, 0.0501], ["O", 0.2713, 0.3443, 0.6223], ["Zr", 0.6601, 0.3132, 0.6745], ["Nb", 0.1319, 0.4082, 0.5651], ["Nb", 0.8134, 0.8204, 0.5839], ["O", 0.3268, 0.5715, 0.3016], ["O", 0.3382, 0.8167, 0.3756], ["O", 0.0771, 0.6776, 0.8119], ["Nb", 0.6754, 0.5958, 0.7151], ["Nb", 0.2517, 0.6855, 0.4029], ["O", 0.0954, 0.4816, 0.244], ["Zr", 0.28, 0.019, 0.855], ["O", 0.2605, 0.8864, 0.9889], ["O", 0.8614, 0.2547, 0.8894], ["Zr", 0.9902, 0.5882, 0.3755], ["O", 0.6919, 0.4457, 0.8], ["O", 0.9758, 0.695, 0.5301], ["O", 0.5153, 0.6404, 0.6944], ["O", 0.4931, 0.1058, 0.5502], ["O", 0.7136, 0.9837, 0.934], ["Zr", 0.0035, 0.2046, 0.0076], ["O", 0.3261, 0.666, 0.8581], ["O", 0.2211, 0.8541, 0.7735], ["O", 0.3968, 0.3256, 0.1622], ["O", 0.965, 0.3383, 0.1341], ["O", 0.2545, 0.7239, 0.5771], ["Zr", 0.8792, 0.2666, 0.4924], ["O", 0.9247, 0.9216, 0.2116], ["Zr", 0.3872, 0.7656, 0.7102], ["Nb", 0.1122, 0.0773, 0.5616], ["O", 0.1259, 0.1764, 0.1608], ["O", 0.7676, 0.3511, 0.3711], ["O", 0.7054, 0.7231, 0.8231], ["O", 0.7073, 0.818, 0.2514], ["O", 0.4545, 0.8993, 0.8153], ["O", 0.4395, 0.8913, 0.5911], ["O", 0.2784, 0.1044, 0.5014], ["O", 0.0978, 0.0064, 0.3969], ["O", 0.1467, 0.6451, 0.0535], ["Zr", 0.8783, 0.7175, 0.8793], ["O", 0.0075, 0.8196, 0.9783], ["Nb", 0.3668, 0.1998, 0.6356], ["Nb", 0.731, 0.1481, 0.9294], ["Zr", 0.673, 0.4885, 0.3926], ["O", 0.8522, 0.3277, 0.6607], ["Zr", 0.0723, 0.3047, 0.2802], ["O", 0.3622, 0.0535, 0.2487], ["O", 0.6589, 0.1538, 0.771], ["O", 0.5651, 0.9627, 0.3906], ["Zr", 0.9125, 0.4239, 0.8085], ["O", 0.0683, 0.2478, 0.5475], ["O", 0.2392, 0.3288, 0.3682], ["Zr", 0.4893, 0.1498, 0.1301], ["O", 0.9026, 0.5526, 0.9605], ["O", 0.4157, 0.1184, 0.773], ["O", 0.9891, 0.4122, 0.4359], ["O", 0.0537, 0.3716, 0.9331], ["O", 0.5407, 0.2011, 0.308], ["O", 0.4861, 0.3106, 0.6587], ["Nb", 0.6371, 0.109, 0.3964], ["O", 0.6669, 0.4681, 0.5726], ["O", 0.708, 0.198, 0.5278], ["Zr", 0.0837, 0.7614, 0.6581], ["O", 0.7691, 0.0669, 0.3083], ["O", 0.9296, 0.0875, 0.5302], ["O", 0.2073, 0.1173, 0.7062], ["O", 0.366, 0.0896, 0.0119], ["O", 0.1095, 0.722, 0.3294], ["O", 0.1654, 0.8934, 0.1926], ["O", 0.8654, 0.8829, 0.4409]]}, "run_times": ["r²SCAN and HSE06 on the channel's crystal in our DFT code (8 atoms): 8 s on 16 vCPUs (Intel Xeon).", "melt, quench and vibrations of the glass with PET-MAD, 6 runs (96 atoms): 1,374 to 2,342 s each on 4 vCPUs (AMD EPYC).", "r²SCAN relaxation of the glass in our DFT code, 6 runs (96 atoms): 196 to 757 s each on 16 vCPUs (Intel Xeon).", "levels of the glass in our DFT code, once with HSE06 and twice with dielectric-dependent PBE0, 6 runs (96 atoms): 239 to 352 s each on 16 vCPUs (AMD EPYC, Intel Xeon).", "melt and quench of the insulator on the channel with PET-MAD, 10 runs (276 atoms): 1,049 to 2,522 s each on 16 vCPUs (AMD EPYC, Intel Xeon).", "r²SCAN relaxation of the stack in our DFT code, 10 runs (372 atoms): 208 to 604 s each on 16 vCPUs (Intel Xeon)."]}